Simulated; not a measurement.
{"material": "Re₂P on GaSb(110)", "family": "metallic compounds on III–V and II–VI semiconductors", "design": {"semiconductor": "GaSb", "face": "(110)", "contact": "Re2P"}, "name": "Re₂P on GaSb(110)", "semiconductor": "GaSb", "semiconductor_face": "(110)", "contact": "Re2P", "contact_structure": "relaxed from COD 9009204", "contact_space_group": "Pnma", "spin": "none, so any magnetic order is left out", "terminating_element": null, "segregated_element": null, "method": "Periodic cells of alternating semiconductor and contact, each with two interfaces and its own orientation of the contact, which takes the strain. The learned potential PET-MAD chose each cell's endings and arrangement. Our DFT code then relaxed all but the semiconductor's middle in r²SCAN (PAW, 480 eV). A barrier joins r²SCAN's Fermi level to the bulk's HSE06 band edges through the electrostatic potential in that middle, with spin–orbit coupling in the valence edge. It and the interface energy are means of the cell's two interfaces. The interface energy is against the bulk semiconductor and the strained contact, whose strain energy is the learned potential's, at the chemical potentials given, which are in the middle of any range that is left free, and against the pure element for any added atoms. That with no reservoir has each cell at the potentials that favour it least, of those that the two crystals allow. A relaxation has settled once its forces are under 0.12 eV/Å and the next step promises under 0.03 eV, or once they are under 0.35 eV/Å and two steps have gained under 0.03 eV.", "check_against_measurements": {"summary": "This method failed its comparison with measurements on such contacts. Against 47 published barriers of cleanly laid contacts on III–V crystals, nearly all pure metals and two on an antimony-covered face, it was 0.30 eV off (root mean square), and 0.19 eV too low on average. The difference between two contacts on one crystal was 0.22 eV off, which is worse than the 0.17 eV of predicting none, though the difference between two semiconductors under one metal did beat that. These compounds, the ordered alloys and interface energies are unchecked. So these values are this method's, and aren't known to be a real contact's.", "properties": {}}, "notes": ["with one cell, the barrier is that of the arrangement found, and another search could give a different one", "every interface is clean and at 0 K; the search lets the outer 3 to 4 Å of each crystal mix, which for a reactive metal can take up most or all of the contact, as that may be only 11 Å thick", "the search is short and can miss the lowest arrangement, and the barriers have no image lowering or band bending", "the k-mesh is shifted to leave out the zone's centre, so states at a band's very edge aren't sampled; a negative barrier means that the Fermi level lies in the band, and its size is rough", "VASP supplied the band edges' small steps from the k-mesh to the true extrema, and the spin–orbit shift"], "caution": "Some of these results are doubtful; see the notes after them.", "electron_barrier_eV": 0.31, "hole_barrier_eV": 0.22, "hse06_band_gap_eV": 0.54, "interface_energy_J_per_m2": 1.5, "interface_energy_with_no_reservoir_J_per_m2": 1.78, "values_are": "means over the cells", "cells_without_a_result": 0, "barrier_standard_error_eV": 0.18, "barrier_standard_error_is": "from the difference between a cell's two interfaces", "chemical_potentials_against_the_elements_eV": {"Ga": -0.23, "Sb": -0.23, "Re": -0.23, "P": -0.46}, "cells": [{"contact_face": "(001)", "contact_strains_percent": [1.8, -3.7], "area_angstrom2": 79.8, "formula": "Ga37P45Re79Sb36", "electron_barrier_eV": 0.31, "hole_barrier_eV": 0.22, "interface_energy_J_per_m2": 1.5, "rough_electron_barriers_at_the_semiconductors_upper_and_lower_faces_from_the_field_in_its_middle_eV": [0.5, 0.13], "k_mesh": [4, 2, 1], "largest_force_eV_per_angstrom": 0.114, "relaxation_settled": true, "thickest_mixed_layer_angstrom": 0.0, "contact_atoms": 124, "contact_atoms_over_3.6_angstrom_from_the_semiconductors": 98, "structure_from_the_learned_potential": {"lattice_angstrom": [[0.0, 6.132, 0.0], [-13.008, 0.0, 0.0], [4.546, 0.194, 47.626]], "species": ["Re", "Re", "Re", "Re", "Re", "P", "P", "P", "P", "Re", "Re", "P", "Re", "Re", "Re", "Re", "Re", "Re", "Re", "P", "P", "P", "P", "P", "Ga", "Ga", "Sb", "Sb", "Sb", "Ga", "Ga", "Sb", "Sb", "Sb", "Ga", "Ga", "Sb", "Sb", "Sb", "Ga", "Ga", "Ga", "Sb", "Sb", "Sb", "Ga", "Ga", "Ga", "Sb", "Sb", "Sb", "Ga", "Ga", "Ga", "Sb", "Sb", "Sb", "Ga", "Ga", "Ga", "Sb", "Sb", "Sb", "Ga", "Ga", "Ga", "Sb", "Sb", "Sb", "Ga", "Ga", "Ga", "Sb", "Sb", "Sb", "Ga", "Ga", "Ga", "Sb", "Ga", "Ga", "Sb", "Sb", "Ga", "Ga", "Sb", "Ga", "Sb", "Ga", "Sb", "Sb", "Ga", "Ga", "Sb", "Sb", "Ga", "Ga", "P", "P", "P", "P", "P", "Re", "Re", "Re", "Re", "Re", "Re", "Re", "Re", "Re", "Re", "P", "P", "P", "P", "P", "Re", "Re", "Re", "Re", "Re", "Re", "Re", "Re", "Re", "Re", "P", "P", "P", "P", "P", "Re", "Re", "Re", "Re", "Re", "Re", "Re", "Re", "Re", "Re", "P", "P", "P", "P", "P", "Re", "Re", "Re", "Re", "Re", "Re", "Re", "Re", "Re", "Re", "P", "P", "P", "P", "P", "Re", "Re", "Re", "Re", "Re", "Re", "Re", "Re", "Re", "Re", "P", "P", "P", "P", "P", "Re", "Re", "Re", "Re", "Re", "Re", "Re", "Re", "Re", "Re", "P", "P", "P", "P", "P", "Re", "Re", "Re", "Re", "Re"], "cartesian_positions_angstrom": [[-5.019, 4.958, -17.06], [-7.596, 3.742, -17.048], [-10.202, 2.526, -17.02], [-2.343, 0.116, -16.972], [-12.781, 1.331, -16.946], [-5.698, 3.036, -15.844], [-3.097, 4.411, -15.828], [-8.314, 1.822, -15.797], [-10.976, 0.694, -15.603], [-4.534, 1.027, -15.606], [-1.909, 2.429, -15.585], [-0.535, 5.729, -15.573], [-12.33, 3.61, -15.574], [-9.738, 4.793, -15.555], [-7.09, 5.941, -15.51], [-7.549, 3.522, -14.331], [-4.877, 4.619, -14.266], [-10.138, 2.43, -14.256], [-12.888, 1.295, -13.985], [-3.611, 2.486, -13.862], [-0.766, 3.429, -13.738], [-11.103, 4.388, -13.664], [-8.492, 5.444, -13.65], [-5.737, 0.522, -13.647], [-12.899, 5.369, -12.41], [-3.811, 5.417, -12.159], [-2.08, 1.327, -12.119], [-7.019, 2.137, -12.108], [-11.098, 1.662, -11.879], [-8.876, 0.29, -11.598], [-2.099, 2.947, -9.845], [-0.067, 4.662, -9.82], [-4.251, 4.542, -9.728], [-8.697, 4.617, -9.696], [-6.457, 3.144, -9.707], [-10.942, 3.161, -9.695], [-6.496, 1.52, -7.612], [-2.153, 1.539, -7.6], [-10.852, 1.551, -7.592], [-0.009, 6.15, -7.586], [-4.299, 6.135, -7.584], [-8.686, 6.154, -7.556], [0.0, 4.599, -5.42], [-8.672, 4.599, -5.42], [-4.336, 4.599, -5.42], [-10.84, 3.066, -5.42], [-6.504, 3.066, -5.42], [-2.168, 3.066, -5.42], [-10.84, 1.533, -3.252], [-6.504, 1.533, -3.252], [-2.168, 1.533, -3.252], [-8.672, 0.0, -3.252], [-4.336, 0.0, -3.252], [0.0, 0.0, -3.252], [-8.672, 4.599, -1.084], [-4.336, 4.599, -1.084], [0.0, 4.599, -1.084], [-6.504, 3.066, -1.084], [-2.168, 3.066, -1.084], [-10.84, 3.066, -1.084], [-6.504, 1.533, 1.084], [-2.168, 1.533, 1.084], [-10.84, 1.533, 1.084], [-4.336, 0.0, 1.084], [0.0, 0.0, 1.084], [-8.672, 0.0, 1.084], [-4.336, 4.599, 3.252], [0.0, 4.599, 3.252], [-8.672, 4.599, 3.252], [-2.168, 3.066, 3.252], [-10.84, 3.066, 3.252], [-6.504, 3.066, 3.252], [-2.168, 1.533, 5.42], [-10.84, 1.533, 5.42], [-6.504, 1.533, 5.42], [0.0, 0.0, 5.42], [-8.672, 0.0, 5.42], [-4.336, 0.0, 5.42], [0.002, 4.526, 7.484], [-2.223, 3.077, 7.562], [-10.798, 3.069, 7.568], [-8.639, 4.637, 7.638], [-4.386, 4.618, 7.658], [-6.5, 3.021, 7.687], [-12.883, 0.048, 9.508], [-2.201, 1.337, 9.563], [-8.69, 0.199, 9.711], [-10.883, 1.702, 9.811], [-4.438, 6.117, 9.892], [-6.48, 1.688, 10.051], [-12.669, 4.075, 11.289], [-2.023, 2.91, 11.579], [-9.194, 5.608, 12.013], [-3.765, 4.788, 12.195], [-9.134, 2.907, 12.466], [-6.173, 2.815, 12.804], [-0.69, 5.356, 13.326], [-4.746, 1.064, 13.697], [-7.434, 5.75, 13.736], [-10.734, 0.243, 13.771], [-1.929, 2.02, 13.756], [-12.178, 3.252, 13.815], [-5.3, 4.967, 14.48], [-2.756, 6.118, 14.572], [-12.893, 1.224, 14.699], [-7.832, 3.623, 14.764], [-10.267, 2.394, 14.829], [-1.143, 3.57, 15.446], [-6.42, 1.074, 15.467], [-3.765, 2.346, 15.468], [-11.56, 4.833, 15.51], [-9.019, 6.008, 15.549], [-5.846, 3.25, 16.044], [-3.106, 4.311, 16.492], [-8.338, 1.828, 16.574], [-0.487, 5.492, 16.591], [-10.926, 0.612, 16.71], [-12.103, 2.632, 16.98], [-9.484, 3.848, 16.997], [-1.662, 1.372, 16.904], [-4.312, 0.177, 16.897], [-6.88, 5.078, 16.983], [-9.063, 0.055, 18.297], [-6.451, 1.258, 18.273], [-11.685, 4.964, 18.287], [-1.287, 3.73, 18.236], [-3.831, 2.459, 18.259], [-10.193, 2.097, 18.718], [-7.565, 3.314, 18.644], [-12.829, 0.873, 18.66], [-2.418, 5.774, 18.61], [-5.009, 4.495, 18.593], [-12.145, 2.757, 19.783], [-9.504, 3.992, 19.8], [-1.751, 1.532, 19.75], [-4.331, 0.276, 19.744], [-6.909, 5.225, 19.775], [-10.833, 0.307, 20.523], [-8.23, 1.536, 20.518], [-0.432, 5.208, 20.498], [-3.029, 3.979, 20.497], [-5.626, 2.75, 20.501], [-8.91, 5.776, 21.654], [-6.305, 0.864, 21.643], [-11.521, 4.546, 21.646], [-1.108, 3.315, 21.631], [-3.706, 2.086, 21.625], [-10.364, 2.501, 22.035], [-7.756, 3.727, 22.032], [-12.969, 1.268, 22.025], [-2.561, 0.042, 22.015], [-5.158, 4.946, 22.022], [-10.778, 0.17, 23.318], [-8.171, 1.396, 23.319], [-0.374, 5.07, 23.307], [-2.975, 3.843, 23.305], [-5.57, 2.617, 23.313], [-12.237, 3.024, 23.702], [-9.633, 4.255, 23.707], [-1.831, 1.795, 23.696], [-4.431, 0.567, 23.696], [-7.031, 5.479, 23.706], [-10.314, 2.362, 24.833], [-7.71, 3.589, 24.836], [-12.918, 1.131, 24.828], [-2.511, 6.034, 24.824], [-5.11, 4.81, 24.831], [-9.004, 6.042, 25.572], [-6.408, 1.13, 25.568], [-11.604, 4.811, 25.563], [-1.206, 3.579, 25.552], [-3.808, 2.349, 25.558], [-10.93, 0.574, 26.693], [-8.327, 1.803, 26.702], [-0.525, 5.471, 26.684], [-3.132, 4.248, 26.681], [-5.729, 3.028, 26.693], [-12.074, 2.617, 27.076], [-9.469, 3.851, 27.085], [-1.669, 1.378, 27.069], [-4.283, 0.158, 27.078], [-6.877, 5.071, 27.09], [-9.061, 0.06, 28.396], [-6.467, 1.278, 28.387], [-11.66, 4.955, 28.363], [-1.261, 3.711, 28.348], [-3.867, 2.491, 28.356], [-10.208, 2.102, 28.77], [-7.606, 3.322, 28.804], [-12.79, 0.859, 28.771], [-2.396, 5.75, 28.757], [-5.005, 4.524, 28.81], [-12.132, 2.762, 29.879], [-9.539, 3.996, 29.885], [-1.711, 1.506, 29.866], [-4.314, 0.305, 29.869], [-6.933, 5.235, 29.884]]}, "structure_relaxed_in_r2scan": {"lattice_angstrom": [[0.0, 6.132, 0.0], [-13.008, 0.0, 0.0], [4.586, 0.239, 47.642]], "species": ["Re", "Re", "Re", "Re", "Re", "P", "P", "P", "P", "Re", "Re", "P", "Re", "Re", "Re", "Re", "Re", "Re", "Re", "P", "P", "P", "P", "P", "Ga", "Ga", "Sb", "Sb", "Sb", "Ga", "Ga", "Sb", "Sb", "Sb", "Ga", "Ga", "Sb", "Sb", "Sb", "Ga", "Ga", "Ga", "Sb", "Sb", "Sb", "Ga", "Ga", "Ga", "Sb", "Sb", "Sb", "Ga", "Ga", "Ga", "Sb", "Sb", "Sb", "Ga", "Ga", "Ga", "Sb", "Sb", "Sb", "Ga", "Ga", "Ga", "Sb", "Sb", "Sb", "Ga", "Ga", "Ga", "Sb", "Sb", "Sb", "Ga", "Ga", "Ga", "Sb", "Ga", "Ga", "Sb", "Sb", "Ga", "Ga", "Sb", "Ga", "Sb", "Ga", "Sb", "Sb", "Ga", "Ga", "Sb", "Sb", "Ga", "Ga", "P", "P", "P", "P", "P", "Re", "Re", "Re", "Re", "Re", "Re", "Re", "Re", "Re", "Re", "P", "P", "P", "P", "P", "Re", "Re", "Re", "Re", "Re", "Re", "Re", "Re", "Re", "Re", "P", "P", "P", "P", "P", "Re", "Re", "Re", "Re", "Re", "Re", "Re", "Re", "Re", "Re", "P", "P", "P", "P", "P", "Re", "Re", "Re", "Re", "Re", "Re", "Re", "Re", "Re", "Re", "P", "P", "P", "P", "P", "Re", "Re", "Re", "Re", "Re", "Re", "Re", "Re", "Re", "Re", "P", "P", "P", "P", "P", "Re", "Re", "Re", "Re", "Re", "Re", "Re", "Re", "Re", "Re", "P", "P", "P", "P", "P", "Re", "Re", "Re", "Re", "Re"], "cartesian_positions_angstrom": [[-5.026, 4.921, -17.043], [-7.606, 3.701, -17.033], [-10.238, 2.496, -17.027], [-2.38, 0.048, -16.988], [-12.82, 1.292, -16.973], [-5.685, 2.992, -15.859], [-3.133, 4.41, -15.748], [-8.33, 1.767, -15.882], [-11.013, 0.655, -15.652], [-4.545, 0.98, -15.615], [-1.96, 2.388, -15.584], [-0.569, 5.696, -15.594], [-12.348, 3.578, -15.576], [-9.757, 4.765, -15.566], [-7.098, 5.918, -15.511], [-7.621, 3.477, -14.338], [-4.933, 4.598, -14.237], [-10.134, 2.395, -14.288], [-12.908, 1.259, -14.015], [-3.666, 2.466, -13.873], [-0.803, 3.395, -13.754], [-11.107, 4.362, -13.67], [-8.484, 5.45, -13.651], [-5.773, 0.542, -13.649], [-12.938, 5.393, -12.417], [-3.809, 5.374, -12.156], [-2.133, 1.329, -12.098], [-7.04, 2.235, -12.079], [-11.085, 1.647, -11.892], [-8.838, 0.315, -11.573], [-2.09, 2.948, -9.843], [-0.042, 4.652, -9.834], [-4.233, 4.559, -9.697], [-8.672, 4.612, -9.685], [-6.426, 3.143, -9.676], [-10.902, 3.15, -9.722], [-6.494, 1.511, -7.595], [-2.137, 1.546, -7.592], [-10.852, 1.553, -7.6], [-0.004, 6.139, -7.595], [-4.284, 6.15, -7.565], [-8.69, 6.149, -7.552], [0.0, 4.599, -5.42], [-8.672, 4.599, -5.42], [-4.336, 4.599, -5.42], [-10.84, 3.066, -5.42], [-6.504, 3.066, -5.42], [-2.168, 3.066, -5.42], [-10.84, 1.533, -3.252], [-6.504, 1.533, -3.252], [-2.168, 1.533, -3.252], [-8.672, 0.0, -3.252], [-4.336, 0.0, -3.252], [0.0, 0.0, -3.252], [-8.672, 4.599, -1.084], [-4.336, 4.599, -1.084], [0.0, 4.599, -1.084], [-6.504, 3.066, -1.084], [-2.168, 3.066, -1.084], [-10.84, 3.066, -1.084], [-6.504, 1.533, 1.084], [-2.168, 1.533, 1.084], [-10.84, 1.533, 1.084], [-4.336, 0.0, 1.084], [0.0, 0.0, 1.084], [-8.672, 0.0, 1.084], [-4.336, 4.599, 3.252], [0.0, 4.599, 3.252], [-8.672, 4.599, 3.252], [-2.168, 3.066, 3.252], [-10.84, 3.066, 3.252], [-6.504, 3.066, 3.252], [-2.168, 1.533, 5.42], [-10.84, 1.533, 5.42], [-6.504, 1.533, 5.42], [0.0, 0.0, 5.42], [-8.672, 0.0, 5.42], [-4.336, 0.0, 5.42], [-0.01, 4.529, 7.487], [-2.226, 3.065, 7.573], [-10.808, 3.083, 7.568], [-8.646, 4.649, 7.629], [-4.391, 4.614, 7.653], [-6.51, 3.033, 7.664], [-12.87, 0.058, 9.515], [-2.22, 1.3, 9.564], [-8.662, 0.19, 9.718], [-10.869, 1.72, 9.817], [-4.471, 6.089, 9.914], [-6.475, 1.73, 10.032], [-12.677, 4.044, 11.266], [-2.042, 2.89, 11.568], [-9.135, 5.54, 11.974], [-3.796, 4.769, 12.202], [-9.096, 2.854, 12.435], [-6.121, 2.814, 12.799], [-0.758, 5.297, 13.301], [-4.723, 1.065, 13.698], [-7.404, 5.73, 13.72], [-10.706, 0.166, 13.763], [-1.901, 2.027, 13.73], [-12.148, 3.228, 13.758], [-5.262, 4.973, 14.549], [-2.724, 6.148, 14.604], [-12.87, 1.2, 14.666], [-7.799, 3.593, 14.742], [-10.233, 2.359, 14.806], [-1.122, 3.55, 15.441], [-6.409, 1.073, 15.495], [-3.753, 2.348, 15.486], [-11.555, 4.805, 15.494], [-8.991, 5.974, 15.543], [-5.798, 3.207, 16.149], [-3.113, 4.335, 16.389], [-8.349, 1.833, 16.513], [-0.491, 5.473, 16.571], [-10.927, 0.594, 16.659], [-12.08, 2.597, 16.945], [-9.472, 3.823, 16.971], [-1.639, 1.359, 16.894], [-4.28, 0.153, 16.902], [-6.87, 5.059, 16.964], [-9.066, 0.062, 18.289], [-6.453, 1.264, 18.271], [-11.683, 4.965, 18.285], [-1.269, 3.735, 18.244], [-3.832, 2.477, 18.262], [-10.202, 2.092, 18.697], [-7.584, 3.302, 18.66], [-12.825, 0.866, 18.652], [-2.425, 5.768, 18.59], [-5.003, 4.505, 18.598], [-12.151, 2.77, 19.772], [-9.527, 4.0, 19.784], [-1.751, 1.538, 19.743], [-4.338, 0.298, 19.741], [-6.921, 5.223, 19.763], [-10.837, 0.312, 20.513], [-8.238, 1.543, 20.511], [-0.436, 5.216, 20.499], [-3.042, 3.988, 20.491], [-5.635, 2.765, 20.488], [-8.911, 5.777, 21.647], [-6.304, 0.864, 21.624], [-11.522, 4.546, 21.644], [-1.115, 3.314, 21.622], [-3.709, 2.082, 21.612], [-10.372, 2.512, 22.019], [-7.769, 3.74, 22.013], [-12.975, 1.279, 22.014], [-2.565, 0.049, 22.0], [-5.163, 4.957, 22.004], [-10.772, 0.164, 23.331], [-8.168, 1.39, 23.328], [-0.365, 5.062, 23.325], [-2.967, 3.832, 23.316], [-5.566, 2.607, 23.322], [-12.229, 3.032, 23.703], [-9.628, 4.264, 23.7], [-1.823, 1.801, 23.691], [-4.426, 0.576, 23.69], [-7.026, 5.49, 23.698], [-10.296, 2.363, 24.826], [-7.699, 3.59, 24.822], [-12.907, 1.132, 24.822], [-2.501, 6.034, 24.814], [-5.102, 4.81, 24.818], [-8.998, 6.048, 25.574], [-6.405, 1.138, 25.568], [-11.602, 4.818, 25.57], [-1.197, 3.582, 25.557], [-3.807, 2.357, 25.555], [-10.92, 0.582, 26.71], [-8.327, 1.819, 26.703], [-0.522, 5.481, 26.693], [-3.129, 4.258, 26.676], [-5.729, 3.036, 26.695], [-12.073, 2.618, 27.068], [-9.476, 3.852, 27.086], [-1.671, 1.383, 27.064], [-4.274, 0.161, 27.07], [-6.872, 5.07, 27.08], [-9.068, 0.069, 28.393], [-6.466, 1.29, 28.389], [-11.673, 4.966, 28.382], [-1.271, 3.725, 28.359], [-3.872, 2.511, 28.366], [-10.209, 2.095, 28.808], [-7.622, 3.322, 28.799], [-12.799, 0.875, 28.759], [-2.407, 5.756, 28.747], [-5.024, 4.538, 28.776], [-12.156, 2.789, 29.886], [-9.553, 4.016, 29.898], [-1.721, 1.514, 29.874], [-4.322, 0.318, 29.866], [-6.951, 5.241, 29.887]]}}], "notes_on_the_results": {"notes": ["at electron barriers under 0.20 eV the Fermi level is inside r²SCAN's own conduction band, whose electrons may hold the barrier up", "the search could add or remove atoms at the chemical potentials given, as if from a reservoir, and the interface energy includes what that gained; had the two crystals been their only source, with pure elements left over, the same cells would give 1.78 J/m², or less if those elements reacted in turn", "the calculated gap is 0.2 to 0.4 eV narrower than the measured one"]}, "run_times": ["structure search with the learned potential PET-MAD, 2 runs (197 to 250 atoms): 1,452 to 1,459 s each on 16 vCPUs (AMD EPYC).", "r²SCAN relaxation in our DFT code (197 atoms): 516 s on 16 vCPUs (AMD EPYC).", "r²SCAN single point in our DFT code (197 atoms): 483 s on 60 vCPUs (Intel Xeon)."]}